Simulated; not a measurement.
{"formula": "HfC", "space_group": "Fm-3m", "property": "relaxed structure and ground state", "method": {"name": "PBE+D3", "program": "dft", "in_general": "The crystal is relaxed with density functional theory in a plane-wave PAW code, using PBE+D3, with spin. That is PBE, a GGA functional, with the D3(BJ) correction for dispersion forces. DFT starts from a learned potential's guess (PET-MAD or PET-OMat) where that lies near the starting structure, and from the starting structure too where the guess goes far. A few collinear magnetic orders are tried wherever a moment survives, and the relaxation keeps the starting symmetry unless such an order lowers it. All this is at 0 K, for perfectly ordered crystals, without zero-point energy, spin–orbit coupling or a Hubbard U."}, "structure": {"cell": {"a": 4.62}, "sites": [["Hf", "4a", 0, 0, 0], ["C", "4b", 0.5, 0.5, 0.5]], "relaxed_in": "PBE+D3", "starting_structure": "a calculated one from the Materials Project", "before_relaxation": {"space_group": "Fm-3m", "cell": {"a": 4.634}, "sites": [["Hf", "4a", 0, 0, 0], ["C", "4b", 0.5, 0.5, 0.5]]}}, "values": {"volume_Å3_per_atom": 12.32, "density_g_per_cm3": 12.84, "formation_energy_eV_per_atom": -0.982, "band_gap_eV": 0.0, "magnetic_order": "none"}, "notes_on_the_results": {"notes": ["Relaxed HfC: space group Fm-3m, 2 atoms in the primitive cell, 12.32 Å³ per atom, 12.84 g/cm³", "Neighbours: Hf has 6 C at 2.31 Å and 12 Hf at 3.27 Å [HfC₆ octahedron]. C has 6 Hf at 2.31 Å.", "Formation energy: −0.982 eV per atom, from hcp Hf (space group P6_3/mmc) and graphite (space group P6_3/mmc).", "Magnetism: no moments. No lower state came from starting with parallel spins.", "Band gap (PBE+D3): none, so it is a metal. Its electrons could fill whole bands, but these overlap the next by at least 1.47 eV. The density of states at the Fermi level, averaged over about 0.1 eV, is 0.14 per eV per atom."]}, "run_times": {"this_calculation": ["PBE+D3 single point, 4 runs (2 atoms): from 1 s (13×13×13 k-mesh, light settings) to 3 s (13×13×13 k-mesh, spin-polarised, light settings) on 4 vCPUs, summing to 8 s.", "PBE+D3 relaxation, 2 runs (2 atoms): 6 s (15×15×15 k-mesh, 5 steps) and 7 s (20×20×20 k-mesh, 4 steps) on 4 vCPUs (AMD EPYC).", "PBE+D3 single point with band energies (2 atoms, 12×12×12 k-mesh, bands at 256 k-points): 2 s on 4 vCPUs (AMD EPYC).", "s-dftd3, D3 dispersion energies at several volumes (2 atoms): 2 s on 4 vCPUs (AMD EPYC).", "Together these used 1.7 vCPU-minutes."]}}